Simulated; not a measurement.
{"formula": "Na", "space_group": "P6_3/mmc", "property": "Bader charges", "method": {"name": "r²SCAN, with Bader's analysis of the density", "program": "our DFT code", "known_error": "In our tests on over 100 crystals, our DFT code's and VASP's mean charges of an element differed by 0.01 e in the median, and by about 0.3 e at most, in perchlorates, where our DFT code's match a calculation with all the electrons."}, "notes": ["A Bader charge is not an oxidation state: in a salt it's usually smaller, and in an alloy it also counts how the atoms share the space.", "Our own script averages the atoms' charges, and gives any maximum of the density on a bond between two like atoms of a non-metal or metalloid to those atoms.", "Electrons between the atoms, as in an electride, count as an atom's unless the density has a maximum there."], "caution": "Some of these results are doubtful; see the notes after them.", "structure": {"cell": {"a": 3.775, "c": 6.115}, "sites": [["Na", "2c", "1/3", "2/3", 0.25]], "relaxed_in": "r²SCAN", "starting_structure": "a calculated one from the Materials Project"}, "values": {"mean_charges_e": {"Na": null}, "mean_basin_volumes_Å3": {"Na": 26.7}, "electrons_outside_the_atoms_per_formula_unit": null}, "ground_state": {"method": "r²SCAN", "program": "our DFT code", "energy_above_hull_meV_per_atom": 0, "magnetic_order": "none"}, "notes_on_the_results": {"notes": ["The density has maxima away from the nuclei, whose 0.33 electrons per formula unit belong to no atom.", "Some are so faint that a small change of the density could remove them. Na has +0.33 e with them and about +0.00 without, so its charge is not settled.", "The basins leave out 29% of the cell, where the density is under 0.001 electrons per bohr³ or belongs to no atom."]}, "run_times": {"this_property": ["Our DFT code, r²SCAN single point with Bader charges (2 atoms, 3,300 k-points): 6 s on 4 vCPUs (AMD EPYC)."]}}